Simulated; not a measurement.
{"material": "amorphous SiO₂/largely crystalline HfO₂ with an oxide layer of 75% Yb and 25% In", "family": "dipole layers between amorphous silica and largely crystalline hafnia", "design": {"dopant": "Yb", "codopant": "In", "share": 25}, "added_cations_1e14_per_cm2": {"In": 1.81, "Yb": 5.44}, "method": "Learned potentials made this structure. NEP89 quenched the two films, and PET-MAD relaxed them, and then, with every mass set to 25 u, melted the middle of the stack at 5000 K, held it at 3200 K for 4.5 ps, cooled it to 1400 K in 9 ps and then to 100 K, and relaxed it. r²SCAN in VASP at 420 eV (PAW, Γ point, dipole correction) then relaxed it for up to 12 steps, towards 0.12 eV/Å. Atoms tagged 0 stayed where the potentials put them, and those tagged 2 moved as one body. A threshold shift is the vacuum step of a blank, which is the same stack with a layer of HfO₂, less this stack's. The learned potential is poor for open 4f shells, so it melted Lu in place of Yb, and only the DFT relaxation tells the two apart. There Yb is trivalent, with its 4f electrons held in the core, so their levels are left out of the gap. Our DFT code has no PAW file of Eu, Gd or Yb with 4f in the core, so VASP calculated these cells. The undoped ones are our DFT code's.", "check_against_measurements": "This method missed its check: for six elements, differences between mean shifts were 0.32 V off, where 0.25 was allowed and predicting no change gives 0.44. That supports a large change's direction, and not its size. The other quantities are unchecked. No measured shift was compared for In. No measured shift was compared for Yb.", "limits": "There is no silicon channel, gate metal or fixed charge, and the layer was put at the interface by hand. The potentials have no explicit long-range electrostatics. PET-MAD's energies favour large dipoles more than r²SCAN's do, so it probably exaggerates differences between layers. The slab's free faces can set its gap. The melt's height is fixed by an assumed volume for each oxide, which the added thickness mostly repeats.", "note": "This is one small glass. Its step scatters from glass to glass by 0.6 to 1.2 V, depending on the layer, so only the mean of many is a prediction. A state's shares are of its weight inside VASP's PAW spheres, and another division would give other shares.", "zero_of_the_shifts": "The blank only adds HfO₂ to HfO₂, which should shift nothing, yet its vacuum step lies 0.26 ± 0.05 V from that of the stack with no layer, for an unknown cause. So the zero of these shifts is unsure by about that much, and those from the blank were mostly more negative than the measured ones. This layer's mean shift is negative from the blank and positive from the stack with no layer, so the calculation doesn't show which way it moves a threshold.", "threshold_shift_of_all_cells_V": {"mean": -0.165, "standard_error": 0.072, "cells": 125, "mean_from_the_stack_with_no_layer": 0.103}, "r2SCAN": {"vacuum_step_hafnia_less_silica_eV": -1.877, "slab_gap_eV": 3.938, "highest_filled_state_shares": {"O": 0.9, "Si": 0.0, "Hf": 0.08, "Yb": 0.02, "In": 0.0}, "lowest_empty_state_shares": {"O": 0.21, "Si": 0.01, "Hf": 0.65, "Yb": 0.04, "In": 0.09}, "threshold_shift_V": 0.482, "largest_force_left_eV_per_angstrom": 0.421, "dopants": {"In": {"effective_coordination_number": 4.91, "oxygen_bond_angstrom": 2.11, "share_of_its_oxygens_on_Si": 0.4, "share_of_its_oxygens_on_Hf": 0.7}, "Yb": {"effective_coordination_number": 5.41, "oxygen_bond_angstrom": 2.211, "share_of_its_oxygens_on_Si": 0.32, "share_of_its_oxygens_on_Hf": 0.79}}, "Si_O_Si_bridges": 42, "oxygens_on_one_Si": 12, "O_O_bonds": 0}, "structure_from_the_learned_potentials": {"cell_angstrom": [10.5, 10.5, 29.0], "elements": "O O Si O Si O O O O O Si Si O O O O O O O Si O O Si O O O O O Si O O O O Si O Si O Si O O Si O O O Si O O O Si O Si Si Si Si Si O O O O O O O O O Si Si Si Si O Si O Si O O O Hf O O O O O O O Hf Hf O O O O O Hf Hf O O O O O O Hf Hf O O Hf O Hf O O Hf Hf O Hf Hf O O Hf O Hf O O Hf O O O O O O Hf O Hf O O Hf O O O Hf O Hf Hf O O Hf Hf O Yb O O O Yb O O O O Yb Yb O O O In Yb In O O Yb", "tags": "11101100100001111100010011001010101110101001101101000000001100000111111121221212111222211121221111211111122112211222122221212222112211121122211211111111111111111111", "positions_angstrom": [[0.505, 10.481, 16.027], [10.367, 3.942, 9.437], [2.091, 0.614, 9.416], [2.556, 7.418, 8.643], [1.659, 1.033, 15.548], [5.124, 3.623, 14.189], [2.048, 0.667, 7.816], [3.734, 3.728, 5.882], [1.593, 9.609, 9.744], [0.396, 8.59, 7.598], [4.088, 7.032, 8.293], [5.14, 9.681, 6.764], [4.251, 5.845, 7.205], [4.777, 10.318, 11.905], [8.131, 10.033, 13.035], [0.127, 3.102, 12.076], [0.615, 7.267, 10.111], [0.931, 5.714, 12.079], [7.866, 5.01, 7.494], [4.957, 4.532, 6.567], [5.914, 10.472, 7.965], [8.272, 0.009, 9.123], [1.022, 4.642, 8.456], [4.654, 8.32, 7.503], [6.323, 1.37, 10.286], [6.538, 8.858, 10.132], [7.579, 8.41, 7.794], [7.849, 2.363, 8.233], [10.402, 2.696, 10.498], [9.134, 9.117, 5.722], [3.268, 0.664, 15.668], [1.551, 3.405, 7.544], [7.245, 4.292, 9.858], [1.189, 8.236, 8.947], [6.415, 1.414, 13.862], [1.714, 6.22, 10.81], [5.559, 7.348, 12.438], [7.139, 3.821, 8.313], [3.148, 6.72, 11.419], [9.204, 5.132, 5.35], [0.058, 2.647, 13.632], [6.347, 9.361, 5.688], [3.873, 10.435, 6.091], [2.059, 5.132, 9.607], [7.967, 0.781, 14.029], [7.524, 7.031, 5.607], [5.394, 5.072, 11.492], [1.065, 1.667, 10.085], [2.306, 0.413, 6.232], [3.595, 1.013, 9.883], [7.704, 5.474, 5.945], [7.001, 9.549, 8.788], [0.225, 5.644, 5.738], [2.143, 3.384, 6.002], [7.676, 8.526, 6.169], [5.615, 3.677, 7.784], [6.231, 4.824, 5.538], [2.024, 1.841, 5.499], [4.94, 6.762, 9.631], [8.944, 2.014, 10.591], [0.423, 7.21, 5.282], [0.58, 5.734, 7.332], [1.295, 9.807, 5.567], [1.266, 4.502, 5.174], [0.193, 8.676, 6.007], [4.743, 6.536, 11.239], [6.982, 4.684, 11.398], [7.809, 1.467, 9.591], [8.008, 5.736, 12.051], [5.758, 2.743, 13.037], [4.63, 2.349, 11.966], [4.817, 1.084, 10.945], [9.047, 6.814, 21.992], [9.026, 2.548, 18.014], [7.298, 9.566, 23.765], [5.55, 8.278, 23.386], [3.841, 10.294, 20.177], [2.052, 4.294, 21.802], [0.302, 8.231, 19.973], [3.802, 1.884, 23.824], [6.018, 2.402, 16.878], [7.36, 5.158, 15.169], [2.235, 5.159, 18.114], [9.054, 3.035, 23.39], [0.299, 0.45, 22.291], [5.556, 4.286, 21.805], [0.303, 1.884, 23.819], [2.336, 6.258, 15.734], [7.291, 0.32, 20.023], [7.062, 2.925, 19.55], [9.048, 8.278, 23.384], [9.133, 9.247, 19.701], [3.795, 9.568, 23.76], [7.299, 7.126, 23.812], [3.81, 5.412, 20.239], [9.543, 7.195, 14.713], [0.149, 4.07, 14.46], [7.371, 7.544, 16.295], [7.299, 5.695, 22.286], [7.342, 1.429, 18.226], [0.552, 2.891, 19.422], [9.452, 7.728, 17.686], [5.626, 9.503, 19.613], [0.197, 5.336, 20.072], [1.993, 9.506, 19.655], [3.797, 7.128, 23.812], [3.8, 4.323, 23.757], [2.137, 4.096, 19.768], [5.54, 4.212, 16.009], [0.295, 9.569, 23.756], [3.798, 5.697, 22.286], [8.946, 4.081, 19.498], [7.386, 8.303, 19.81], [7.304, 1.882, 23.826], [3.8, 0.45, 22.298], [0.301, 4.325, 23.753], [6.28, 7.035, 14.555], [5.553, 9.536, 21.807], [2.05, 6.816, 21.988], [5.554, 3.032, 23.392], [2.052, 1.564, 22.003], [3.811, 2.928, 19.398], [5.549, 6.81, 21.995], [2.097, 0.498, 18.329], [2.047, 9.54, 21.802], [9.052, 4.289, 21.802], [2.052, 3.036, 23.388], [5.553, 1.561, 22.01], [1.7, 4.534, 16.054], [9.027, 10.451, 18.013], [9.05, 1.564, 22.006], [7.301, 0.447, 22.299], [0.209, 0.255, 20.063], [7.209, 5.417, 20.198], [2.3, 8.031, 18.341], [2.048, 8.28, 23.381], [8.282, 5.167, 17.998], [5.442, 4.215, 19.741], [0.299, 5.699, 22.28], [7.304, 4.322, 23.76], [9.044, 9.539, 21.805], [0.215, 1.325, 18.193], [8.863, 6.018, 16.228], [0.3, 7.129, 23.808], [9.273, 9.138, 16.047], [5.451, 5.182, 17.968], [9.16, 1.864, 13.944], [5.803, 8.94, 14.524], [9.783, 5.716, 13.145], [7.795, 0.239, 15.585], [1.407, 2.281, 16.659], [3.612, 3.685, 16.428], [0.055, 5.236, 16.952], [3.704, 1.804, 17.577], [3.68, 6.663, 17.398], [5.102, 7.944, 18.521], [1.298, 1.694, 14.096], [4.936, 6.222, 15.597], [0.634, 6.711, 18.495], [5.48, 0.16, 15.548], [6.447, 9.237, 12.108], [5.61, 0.155, 17.854], [7.077, 3.35, 12.342], [6.93, 6.808, 18.448]]}, "structure_after_r2SCAN": {"cell_angstrom": [10.5, 10.5, 29.0], "elements": "O O Si O Si O O O O O Si Si O O O O O O O Si O O Si O O O O O Si O O O O Si O Si O Si O O Si O O O Si O O O Si O Si Si Si Si Si O O O O O O O O O Si Si Si Si O Si O Si O O O Hf O O O O O O O Hf Hf O O O O O Hf Hf O O O O O O Hf Hf O O Hf O Hf O O Hf Hf O Hf Hf O O Hf O Hf O O Hf O O O O O O Hf O Hf O O Hf O O O Hf O Hf Hf O O Hf Hf O Yb O O O Yb O O O O Yb Yb O O O In Yb In O O Yb", "tags": "11101100100001111100010011001010101110101001101101000000001100000111111121221212111222211121221111211111122112211222122221212222112211121122211211111111111111111111", "positions_angstrom": [[-0.219, 10.482, 15.889], [10.325, 3.937, 9.384], [2.034, 0.616, 9.407], [2.556, 7.418, 8.643], [0.972, 1.007, 15.469], [4.617, 3.717, 14.009], [2.048, 0.667, 7.816], [3.734, 3.728, 5.882], [1.553, 9.609, 9.76], [0.396, 8.59, 7.598], [4.088, 7.032, 8.293], [5.14, 9.681, 6.764], [4.251, 5.845, 7.205], [4.679, 10.435, 11.909], [7.764, 10.052, 13.458], [-0.076, 3.152, 12.02], [0.581, 7.26, 10.092], [0.868, 5.729, 12.106], [7.866, 5.01, 7.494], [4.957, 4.532, 6.567], [5.914, 10.472, 7.965], [8.27, 0.007, 9.107], [1.022, 4.642, 8.456], [4.654, 8.32, 7.503], [6.285, 1.356, 10.263], [6.548, 8.9, 10.171], [7.579, 8.41, 7.794], [7.849, 2.363, 8.233], [10.324, 2.702, 10.452], [9.134, 9.117, 5.722], [2.572, 0.634, 15.604], [1.551, 3.405, 7.544], [7.189, 4.261, 9.866], [1.189, 8.236, 8.947], [5.976, 1.543, 13.768], [1.645, 6.212, 10.827], [5.411, 7.413, 12.448], [7.139, 3.821, 8.313], [3.078, 6.745, 11.41], [9.204, 5.132, 5.35], [-0.408, 2.712, 13.526], [6.347, 9.361, 5.688], [3.873, 10.435, 6.091], [2.023, 5.12, 9.639], [7.475, 0.974, 14.17], [7.524, 7.031, 5.607], [5.345, 5.139, 11.491], [1.008, 1.67, 10.086], [2.306, 0.413, 6.232], [3.552, 0.979, 9.802], [7.704, 5.474, 5.945], [7.001, 9.549, 8.788], [0.225, 5.644, 5.738], [2.143, 3.384, 6.002], [7.676, 8.526, 6.169], [5.615, 3.677, 7.784], [6.231, 4.824, 5.538], [2.024, 1.841, 5.499], [4.931, 6.804, 9.64], [8.879, 1.996, 10.58], [0.423, 7.21, 5.282], [0.58, 5.734, 7.332], [1.295, 9.807, 5.567], [1.266, 4.502, 5.174], [0.193, 8.676, 6.007], [4.663, 6.573, 11.221], [6.928, 4.717, 11.381], [7.767, 1.454, 9.568], [8.002, 5.75, 11.954], [5.444, 2.912, 12.92], [4.474, 2.495, 11.715], [4.748, 1.137, 10.858], [8.239, 6.764, 21.82], [8.293, 2.566, 17.919], [6.489, 9.516, 23.594], [4.742, 8.228, 23.214], [3.049, 10.302, 20.017], [1.243, 4.244, 21.63], [-0.484, 8.22, 19.867], [2.993, 1.834, 23.652], [5.265, 2.454, 16.694], [6.611, 5.293, 15.123], [1.505, 5.164, 17.97], [8.245, 2.985, 23.218], [-0.509, 0.4, 22.12], [4.747, 4.236, 21.633], [-0.505, 1.834, 23.647], [1.57, 6.268, 15.581], [6.5, 0.335, 19.828], [6.254, 2.939, 19.3], [8.24, 8.228, 23.212], [8.357, 9.227, 19.536], [2.986, 9.518, 23.588], [6.49, 7.076, 23.64], [3.028, 5.402, 20.089], [8.93, 7.294, 14.688], [-0.341, 4.143, 14.334], [6.674, 7.629, 16.242], [6.491, 5.645, 22.114], [6.612, 1.423, 17.99], [-0.131, 2.843, 19.282], [8.723, 7.781, 17.562], [4.85, 9.546, 19.436], [-0.59, 5.295, 19.926], [1.202, 9.496, 19.516], [2.988, 7.078, 23.64], [2.991, 4.273, 23.586], [1.37, 4.097, 19.615], [4.769, 4.268, 15.88], [-0.514, 9.519, 23.584], [2.989, 5.647, 22.114], [8.113, 4.09, 19.34], [6.587, 8.329, 19.645], [6.495, 1.832, 23.655], [2.992, 0.4, 22.126], [-0.507, 4.275, 23.581], [5.584, 7.133, 14.568], [4.745, 9.486, 21.635], [1.242, 6.766, 21.816], [4.745, 2.982, 23.22], [1.244, 1.514, 21.832], [3.035, 2.937, 19.26], [4.741, 6.76, 21.824], [1.326, 0.465, 18.185], [1.238, 9.49, 21.63], [8.243, 4.239, 21.63], [1.244, 2.986, 23.216], [4.744, 1.511, 21.839], [1.002, 4.538, 15.976], [8.307, 10.458, 17.889], [8.242, 1.514, 21.834], [6.492, 0.397, 22.127], [-0.569, 0.228, 19.919], [6.4, 5.395, 20.047], [1.52, 8.02, 18.23], [1.24, 8.23, 23.209], [7.557, 5.245, 17.884], [4.661, 4.2, 19.584], [-0.51, 5.649, 22.108], [6.496, 4.272, 23.588], [8.235, 9.489, 21.634], [-0.536, 1.326, 18.07], [8.159, 6.1, 16.138], [-0.509, 7.079, 23.636], [8.505, 9.209, 15.898], [4.664, 5.215, 17.839], [8.669, 2.016, 13.926], [5.216, 9.067, 14.542], [9.669, 5.955, 13.128], [7.127, 0.558, 15.727], [0.687, 2.269, 16.556], [2.894, 3.664, 16.259], [-0.688, 5.228, 16.803], [2.994, 1.748, 17.501], [2.908, 6.701, 17.266], [4.326, 7.998, 18.343], [0.75, 1.684, 14.007], [4.176, 6.294, 15.501], [-0.15, 6.702, 18.379], [4.77, 0.352, 15.342], [6.307, 9.302, 12.134], [4.813, 0.219, 17.689], [6.881, 3.44, 12.399], [6.141, 6.826, 18.321]]}, "run_times": ["melt and quench of 2 cells with the learned potential PET-MAD, 64 runs (164 atoms): 4,088 to 6,541 s each on 4 vCPUs (AMD EPYC).", "r²SCAN relaxation in VASP, 127 runs (164 atoms): 902 to 9,894 s each on 16 vCPUs (AMD EPYC, Intel Xeon).", "HSE06 single point in VASP, 4 runs (164 atoms): 1,234 to 2,274 s each on 16 vCPUs (AMD EPYC).", "r²SCAN relaxation in VASP, with no result as it passed its time limit: 24,004 s on 16 vCPUs (AMD EPYC)."]}